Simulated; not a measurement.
{"formula": "RhSb3", "space_group": "Im-3", "property": "stiffness", "units": {"bulk modulus": "GPa", "isotropic shear modulus": "GPa", "isotropic Young's modulus": "GPa", "elastic constant C₁₁": "GPa", "elastic constant C₁₂": "GPa", "elastic constant C₁₃": "GPa", "elastic constant C₃₃": "GPa", "elastic constant C₄₄": "GPa", "elastic constant C₆₆": "GPa"}, "notes": ["The starting structure is a measured one from the Crystallography Open Database, with 16 atoms in the primitive cell.", "A method without structure_from relaxed the crystal itself. Its time sums all of its runs on this crystal, with any search of magnetic orders. A method with structure_from starts from that ground state, whose runs its time leaves out, and so does one with relaxed_again_from, which then relaxes the crystal by its own method. Runs on elements and free atoms, which many crystals share, are mostly left out too. Machines differ, so like runs' times can differ severalfold. K-points are counted before symmetry."], "notes_on_several_methods": [{"methods": ["B3LYP", "PBE0", "r²SCAN0", "r²SCANh"], "note": "With unscreened exchange a metal's shear constants may be further off."}, {"methods": ["B3LYP", "HSEsol", "PBE0", "r²SCAN0", "r²SCANh"], "note": "Those differ slightly, which adds to the error of any difference between the runs, and can by itself fail a check."}], "caution": "Some of these results are doubtful; see the notes after them.", "calculated": {"learned potentials": [{"method": "PET-MAD, Reuss's bound at 300 K, on a structure that the potential relaxed and DFT didn't", "program": "the learned potential PET-MAD", "relaxed_again_from": "r²SCAN", "calculation": "quasi-harmonic phonons in a learned potential", "values": {"bulk modulus": 87.2}, "details": {"bulk modulus": "and 90.2 at 0 K without vibrations"}, "vCPU_hours": 0.12, "longest_run": "The learned potential PET-MAD, relaxation, and quasi-harmonic phonons in supercells (16-atom unit cell): 97 s on 4 vCPUs (AMD EPYC)"}, {"method": "PET-OMAD, Reuss's bound at 300 K, on a structure that the potential relaxed and DFT didn't", "program": "the learned potential PET-OMAD", "relaxed_again_from": "r²SCAN", "calculation": "quasi-harmonic phonons in a learned potential", "values": {"bulk modulus": 86.3}, "details": {"bulk modulus": "and 89.3 at 0 K without vibrations"}, "vCPU_hours": 0.12, "longest_run": "The learned potential PET-OMAD, relaxation, and quasi-harmonic phonons in supercells (16-atom unit cell): 93 s on 4 vCPUs (AMD EPYC)"}, {"method": "PET-OMat, Reuss's bound at 300 K, on a structure that the potential relaxed and DFT didn't", "program": "the learned potential PET-OMat", "relaxed_again_from": "r²SCAN", "calculation": "quasi-harmonic phonons in a learned potential", "values": {"bulk modulus": 86.6}, "details": {"bulk modulus": "and 90.2 at 0 K without vibrations"}, "vCPU_hours": 0.12, "longest_run": "The learned potential PET-OMat, relaxation, and quasi-harmonic phonons in supercells (16-atom unit cell): 95 s on 4 vCPUs (AMD EPYC)"}], "the local density approximation": [{"method": "LDA", "program": "our DFT code", "structure_from": "LDA", "calculation": "small strains", "values": {"bulk modulus": 106, "isotropic shear modulus": 59.2, "isotropic Young's modulus": 150, "isotropic Poisson's ratio": 0.265, "elastic constant C₁₁": 205, "elastic constant C₁₂": 57.3, "elastic constant C₁₃": 57.3, "elastic constant C₃₃": 205, "elastic constant C₄₄": 51.1, "elastic constant C₆₆": 51.1}, "vCPU_hours": 1.0, "longest_run": "Our DFT code, LDA relaxation in a fixed cell for the elastic constants (16 atoms, 9×9×9 k-mesh, 5 steps): 1.9 min on 16 vCPUs (AMD EPYC)"}], "GGAs": [{"method": "AM05", "program": "VASP 6.6.1", "structure_from": "AM05", "calculation": "small strains", "values": {"bulk modulus": 99.5, "isotropic shear modulus": 56.3, "isotropic Young's modulus": 142, "isotropic Poisson's ratio": 0.262, "elastic constant C₁₁": 192, "elastic constant C₁₂": 53.3, "elastic constant C₁₃": 53.3, "elastic constant C₃₃": 192, "elastic constant C₄₄": 49.0, "elastic constant C₆₆": 49.0}}, {"method": "BLYP", "program": "our DFT code", "structure_from": "BLYP", "calculation": "small strains", "values": {"bulk modulus": 71.5, "isotropic shear modulus": 46.3, "isotropic Young's modulus": 114, "isotropic Poisson's ratio": 0.234, "elastic constant C₁₁": 144, "elastic constant C₁₂": 35.3, "elastic constant C₁₃": 35.3, "elastic constant C₃₃": 144, "elastic constant C₄₄": 41.6, "elastic constant C₆₆": 41.6}, "vCPU_hours": 1.1, "longest_run": "Our DFT code, BLYP relaxation in a fixed cell for the elastic constants (16 atoms, 8×8×8 k-mesh, 5 steps): 2.0 min on 16 vCPUs (AMD EPYC)"}, {"method": "PBE", "program": "our DFT code", "structure_from": "PBE", "calculation": "small strains", "values": {"bulk modulus": 88.4, "isotropic shear modulus": 51.9, "isotropic Young's modulus": 130, "isotropic Poisson's ratio": 0.254, "elastic constant C₁₁": 172, "elastic constant C₁₂": 46.3, "elastic constant C₁₃": 46.3, "elastic constant C₃₃": 172, "elastic constant C₄₄": 45.6, "elastic constant C₆₆": 45.6}, "vCPU_hours": 2.1, "longest_run": "Our DFT code, PBE relaxation in a fixed cell for the elastic constants (16 atoms, 9×9×9 k-mesh, 6 steps): 5.4 min on 16 vCPUs (Intel Xeon)"}, {"method": "PBEsol", "program": "our DFT code", "structure_from": "PBEsol", "calculation": "small strains", "values": {"bulk modulus": 101, "isotropic shear modulus": 56.4, "isotropic Young's modulus": 143, "isotropic Poisson's ratio": 0.264, "elastic constant C₁₁": 194, "elastic constant C₁₂": 53.9, "elastic constant C₁₃": 53.9, "elastic constant C₃₃": 194, "elastic constant C₄₄": 48.8, "elastic constant C₆₆": 48.8}, "vCPU_hours": 1.5, "longest_run": "Our DFT code, PBEsol relaxation in a fixed cell for the elastic constants (16 atoms, 9×9×9 k-mesh, 6 steps): 4.0 min on 16 vCPUs (Intel Xeon)"}, {"method": "PBEsol, Reuss's bound at 300 K, on the crystal relaxed again in that", "program": "Our DFT code; the learned potential PET-OMAD; the learned potential PET-MAD; the learned potential PET-OMat", "relaxed_again_from": "r²SCAN", "calculation": "quasi-harmonic phonons", "notes": ["Learned potentials only chose its wavevectors and screened its stability."], "values": {"bulk modulus": 97.3}, "details": {"bulk modulus": "and 100.3 at 0 K without vibrations"}, "vCPU_hours": 2.2, "longest_run": "Our DFT code, PBEsol single point (32 atoms, 36 k-points): 2.1 min on 16 vCPUs (Intel Xeon)"}, {"method": "revPBE", "program": "our DFT code", "structure_from": "revPBE", "calculation": "small strains", "values": {"bulk modulus": 83.8, "isotropic shear modulus": 50.4, "isotropic Young's modulus": 126, "isotropic Poisson's ratio": 0.25, "elastic constant C₁₁": 164, "elastic constant C₁₂": 43.4, "elastic constant C₁₃": 43.4, "elastic constant C₃₃": 164, "elastic constant C₄₄": 44.5, "elastic constant C₆₆": 44.5}, "vCPU_hours": 2.4, "longest_run": "Our DFT code, revPBE relaxation in a fixed cell for the elastic constants (16 atoms, 9×9×9 k-mesh, 5 steps): 6.5 min on 16 vCPUs (Intel Xeon)"}, {"method": "RPBE", "program": "our DFT code", "structure_from": "RPBE", "calculation": "small strains", "values": {"bulk modulus": 82.0, "isotropic shear modulus": 49.7, "isotropic Young's modulus": 124, "isotropic Poisson's ratio": 0.248, "elastic constant C₁₁": 161, "elastic constant C₁₂": 42.2, "elastic constant C₁₃": 42.2, "elastic constant C₃₃": 161, "elastic constant C₄₄": 44.1, "elastic constant C₆₆": 44.1}, "vCPU_hours": 3.0, "longest_run": "Our DFT code, RPBE relaxation in a fixed cell for the elastic constants (16 atoms, 9×9×9 k-mesh, 5 steps): 5.8 min on 16 vCPUs (Intel Xeon)"}], "GGAs with dispersion forces": [{"method": "BEEF-vdW", "program": "VASP 6.6.1", "structure_from": "BEEF-vdW", "calculation": "small strains", "values": {"bulk modulus": 79.5, "isotropic shear modulus": 48.3, "isotropic Young's modulus": 121, "isotropic Poisson's ratio": 0.247, "elastic constant C₁₁": 157, "elastic constant C₁₂": 40.9, "elastic constant C₁₃": 40.9, "elastic constant C₃₃": 157, "elastic constant C₄₄": 42.8, "elastic constant C₆₆": 42.8}}, {"method": "optB86b-vdW", "program": "VASP 6.6.1", "structure_from": "optB86b-vdW", "calculation": "small strains", "values": {"bulk modulus": 93.1, "isotropic shear modulus": 53.4, "isotropic Young's modulus": 135, "isotropic Poisson's ratio": 0.259, "elastic constant C₁₁": 181, "elastic constant C₁₂": 49.0, "elastic constant C₁₃": 49.0, "elastic constant C₃₃": 181, "elastic constant C₄₄": 46.3, "elastic constant C₆₆": 46.3}}, {"method": "optB88-vdW", "program": "VASP 6.6.1", "structure_from": "optB88-vdW", "calculation": "small strains", "values": {"bulk modulus": 87.5, "isotropic shear modulus": 51.4, "isotropic Young's modulus": 129, "isotropic Poisson's ratio": 0.254, "elastic constant C₁₁": 172, "elastic constant C₁₂": 45.5, "elastic constant C₁₃": 45.5, "elastic constant C₃₃": 172, "elastic constant C₄₄": 44.9, "elastic constant C₆₆": 44.9}}, {"method": "PBE+D3", "program": "our DFT code", "structure_from": "PBE+D3", "calculation": "small strains", "values": {"bulk modulus": 97.9, "isotropic shear modulus": 55.0, "isotropic Young's modulus": 139, "isotropic Poisson's ratio": 0.263, "elastic constant C₁₁": 189, "elastic constant C₁₂": 52.2, "elastic constant C₁₃": 52.2, "elastic constant C₃₃": 189, "elastic constant C₄₄": 47.4, "elastic constant C₆₆": 47.4}, "vCPU_hours": 1.4, "longest_run": "Our DFT code, PBE+D3 relaxation in a fixed cell for the elastic constants (16 atoms, 9×9×9 k-mesh, 6 steps): 2.9 min on 16 vCPUs (AMD EPYC)"}, {"method": "rev-vdW-DF2", "program": "VASP 6.6.1", "structure_from": "rev-vdW-DF2", "calculation": "small strains", "values": {"bulk modulus": 91.2, "isotropic shear modulus": 52.9, "isotropic Young's modulus": 133, "isotropic Poisson's ratio": 0.257, "elastic constant C₁₁": 178, "elastic constant C₁₂": 47.6, "elastic constant C₁₃": 47.6, "elastic constant C₃₃": 178, "elastic constant C₄₄": 45.9, "elastic constant C₆₆": 45.9}}, {"method": "revPBE+D3", "program": "our DFT code", "structure_from": "revPBE+D3", "calculation": "small strains", "values": {"bulk modulus": 102, "isotropic shear modulus": 56.2, "isotropic Young's modulus": 142, "isotropic Poisson's ratio": 0.267, "elastic constant C₁₁": 197, "elastic constant C₁₂": 54.6, "elastic constant C₁₃": 54.6, "elastic constant C₃₃": 197, "elastic constant C₄₄": 48.0, "elastic constant C₆₆": 48.0}, "vCPU_hours": 2.3, "longest_run": "Our DFT code, revPBE+D3 relaxation in a fixed cell for the elastic constants (16 atoms, 9×9×9 k-mesh, 6 steps): 4.6 min on 16 vCPUs (Intel Xeon)"}, {"method": "rVV10", "program": "VASP 6.6.1", "structure_from": "rVV10", "calculation": "small strains", "values": {"bulk modulus": 81.9, "isotropic shear modulus": 48.1, "isotropic Young's modulus": 121, "isotropic Poisson's ratio": 0.254, "elastic constant C₁₁": 160, "elastic constant C₁₂": 43.1, "elastic constant C₁₃": 43.1, "elastic constant C₃₃": 160, "elastic constant C₄₄": 42.4, "elastic constant C₆₆": 42.4}}, {"method": "vdW-DF-cx", "program": "VASP 6.6.1", "structure_from": "vdW-DF-cx", "calculation": "small strains", "values": {"bulk modulus": 97.8, "isotropic shear modulus": 54.9, "isotropic Young's modulus": 139, "isotropic Poisson's ratio": 0.263, "elastic constant C₁₁": 189, "elastic constant C₁₂": 52.0, "elastic constant C₁₃": 52.0, "elastic constant C₃₃": 189, "elastic constant C₄₄": 47.3, "elastic constant C₆₆": 47.3}}, {"method": "vdW-DF2", "program": "VASP 6.6.1", "structure_from": "vdW-DF2", "calculation": "small strains", "values": {"bulk modulus": 63.8, "isotropic shear modulus": 41.2, "isotropic Young's modulus": 102, "isotropic Poisson's ratio": 0.234, "elastic constant C₁₁": 129, "elastic constant C₁₂": 31.4, "elastic constant C₁₃": 31.4, "elastic constant C₃₃": 129, "elastic constant C₄₄": 36.9, "elastic constant C₆₆": 36.9}}, {"method": "vdW-DF3-opt2", "program": "VASP 6.6.1", "structure_from": "vdW-DF3-opt2", "calculation": "small strains", "values": {"bulk modulus": 92.3, "isotropic shear modulus": 53.3, "isotropic Young's modulus": 134, "isotropic Poisson's ratio": 0.258, "elastic constant C₁₁": 180, "elastic constant C₁₂": 48.3, "elastic constant C₁₃": 48.3, "elastic constant C₃₃": 180, "elastic constant C₄₄": 46.2, "elastic constant C₆₆": 46.2}}], "meta-GGAs": [{"method": "LAK", "program": "VASP 6.6.1", "structure_from": "LAK", "calculation": "small strains", "values": {"bulk modulus": 79.7, "isotropic shear modulus": 51.8, "isotropic Young's modulus": 128, "isotropic Poisson's ratio": 0.233, "elastic constant C₁₁": 159, "elastic constant C₁₂": 40.3, "elastic constant C₁₃": 40.3, "elastic constant C₃₃": 159, "elastic constant C₄₄": 47.4, "elastic constant C₆₆": 47.4}}, {"method": "MS2", "program": "VASP 6.6.1", "structure_from": "MS2", "calculation": "small strains", "values": {"bulk modulus": 99.9, "isotropic shear modulus": 58.0, "isotropic Young's modulus": 146, "isotropic Poisson's ratio": 0.257, "elastic constant C₁₁": 195, "elastic constant C₁₂": 52.2, "elastic constant C₁₃": 52.2, "elastic constant C₃₃": 195, "elastic constant C₄₄": 50.3, "elastic constant C₆₆": 50.3}}, {"method": "OFR2", "program": "VASP 6.6.1", "structure_from": "OFR2", "calculation": "small strains", "values": {"bulk modulus": 102, "isotropic shear modulus": 58.8, "isotropic Young's modulus": 148, "isotropic Poisson's ratio": 0.258, "elastic constant C₁₁": 198, "elastic constant C₁₂": 53.9, "elastic constant C₁₃": 53.9, "elastic constant C₃₃": 198, "elastic constant C₄₄": 51.3, "elastic constant C₆₆": 51.3}}, {"method": "r²SCAN", "program": "our DFT code", "structure_from": "r²SCAN", "calculation": "small strains", "values": {"bulk modulus": 97.4, "isotropic shear modulus": 59.8, "isotropic Young's modulus": 149, "isotropic Poisson's ratio": 0.245, "elastic constant C₁₁": 194, "elastic constant C₁₂": 49.3, "elastic constant C₁₃": 49.3, "elastic constant C₃₃": 194, "elastic constant C₄₄": 52.7, "elastic constant C₆₆": 52.7}, "vCPU_hours": 5.0, "longest_run": "Our DFT code, r²SCAN relaxation in a fixed cell for the elastic constants (16 atoms, 9×9×9 k-mesh, 6 steps): 10 min on 16 vCPUs (Intel Xeon)"}, {"method": "r²SCAN", "program": "VASP 6.6.1", "structure_from": "r²SCAN", "calculation": "small strains", "values": {"bulk modulus": 97.8, "isotropic shear modulus": 59.7, "isotropic Young's modulus": 149, "isotropic Poisson's ratio": 0.246, "elastic constant C₁₁": 194, "elastic constant C₁₂": 49.7, "elastic constant C₁₃": 49.7, "elastic constant C₃₃": 194, "elastic constant C₄₄": 52.6, "elastic constant C₆₆": 52.6}}, {"method": "r²SCAN+D3", "program": "our DFT code", "structure_from": "r²SCAN+D3", "calculation": "small strains", "values": {"bulk modulus": 102, "isotropic shear modulus": 61.3, "isotropic Young's modulus": 153, "isotropic Poisson's ratio": 0.25, "elastic constant C₁₁": 202, "elastic constant C₁₂": 52.2, "elastic constant C₁₃": 52.2, "elastic constant C₃₃": 202, "elastic constant C₄₄": 53.7, "elastic constant C₆₆": 53.7}, "vCPU_hours": 4.1, "longest_run": "Our DFT code, r²SCAN+D3 relaxation in a fixed cell for the elastic constants (16 atoms, 9×9×9 k-mesh, 5 steps): 7.9 min on 16 vCPUs (Intel Xeon)"}, {"method": "r²SCAN+D4", "program": "our DFT code", "structure_from": "r²SCAN+D4", "calculation": "small strains", "values": {"bulk modulus": 101, "isotropic shear modulus": 60.9, "isotropic Young's modulus": 152, "isotropic Poisson's ratio": 0.249, "elastic constant C₁₁": 200, "elastic constant C₁₂": 51.6, "elastic constant C₁₃": 51.6, "elastic constant C₃₃": 200, "elastic constant C₄₄": 53.4, "elastic constant C₆₆": 53.4}, "vCPU_hours": 2.3, "longest_run": "Our DFT code, r²SCAN+D4 relaxation in a fixed cell for the elastic constants (16 atoms, 9×9×9 k-mesh, 5 steps): 3.8 min on 16 vCPUs (AMD EPYC)"}, {"method": "r²SCAN+rVV10", "program": "our DFT code", "structure_from": "r²SCAN+rVV10", "calculation": "small strains", "values": {"bulk modulus": 102, "isotropic shear modulus": 60.7, "isotropic Young's modulus": 152, "isotropic Poisson's ratio": 0.251, "elastic constant C₁₁": 200, "elastic constant C₁₂": 52.1, "elastic constant C₁₃": 52.1, "elastic constant C₃₃": 200, "elastic constant C₄₄": 53.1, "elastic constant C₆₆": 53.1}, "vCPU_hours": 5.3, "longest_run": "Our DFT code, r²SCAN+rVV10 relaxation in a fixed cell for the elastic constants (16 atoms, 9×9×9 k-mesh, 5 steps): 10 min on 16 vCPUs (Intel Xeon)"}, {"method": "r²SCAN, Reuss's bound at 300 K", "program": "Our DFT code; the learned potential PET-OMAD; the learned potential PET-MAD; the learned potential PET-OMat", "structure_from": "r²SCAN", "calculation": "quasi-harmonic phonons", "notes": ["Learned potentials only chose its wavevectors and screened its stability."], "values": {"bulk modulus": 94.3}, "details": {"bulk modulus": "and 97.3 at 0 K without vibrations"}, "vCPU_hours": 3.0, "longest_run": "Our DFT code, r²SCAN single point (32 atoms, 36 k-points): 3.0 min on 16 vCPUs (Intel Xeon)"}, {"method": "SCAN", "program": "VASP 6.6.1", "structure_from": "SCAN", "calculation": "small strains", "values": {"bulk modulus": 103, "isotropic shear modulus": 60.7, "isotropic Young's modulus": 152, "isotropic Poisson's ratio": 0.254, "elastic constant C₁₁": 201, "elastic constant C₁₂": 53.6, "elastic constant C₁₃": 53.6, "elastic constant C₃₃": 201, "elastic constant C₄₄": 53.2, "elastic constant C₆₆": 53.2}}], "hybrid functionals": [{"method": "B3LYP", "program": "our DFT code", "structure_from": "B3LYP", "calculation": "small strains in a hybrid", "notes": ["Our DFT code strained the relaxed crystal in B3LYP. Its stresses are corrected for a coarse k-mesh by runs of r²SCAN."], "caution": "Some of these results are doubtful; see the notes after them.", "values": {"bulk modulus": 85.5, "isotropic shear modulus": 56.4, "isotropic Young's modulus": 139, "isotropic Poisson's ratio": 0.23, "elastic constant C₁₁": 172, "elastic constant C₁₂": 42.0, "elastic constant C₁₃": 42.0, "elastic constant C₃₃": 172, "elastic constant C₄₄": 51.1, "elastic constant C₆₆": 51.1}, "vCPU_hours": 3.7, "longest_run": "Our DFT code, r²SCAN relaxation in a fixed cell for the elastic constants (16 atoms, 7×7×7 k-mesh, 5 steps): 3.7 min on 16 vCPUs (Intel Xeon)", "notes_on_the_results": {"notes": ["With 27 k-points on the coarse mesh in place of 8, the bulk and shear moduli are 85.3 and 57.1 GPa, and single strains' stiffnesses move by up to 2%."]}}, {"method": "HSE06", "program": "our DFT code", "structure_from": "HSE06", "calculation": "small strains in HSE06", "notes": ["Our DFT code strained the relaxed crystal in HSE06. Its stresses are corrected for a coarse k-mesh by runs of r²SCAN."], "values": {"bulk modulus": 102, "isotropic shear modulus": 63.6, "isotropic Young's modulus": 158, "isotropic Poisson's ratio": 0.242, "elastic constant C₁₁": 204, "elastic constant C₁₂": 51.1, "elastic constant C₁₃": 51.1, "elastic constant C₃₃": 204, "elastic constant C₄₄": 56.2, "elastic constant C₆₆": 56.2}, "vCPU_hours": 6.4, "longest_run": "Our DFT code, HSE06 single point for the elastic constants (16 atoms, 3×3×3 k-mesh): 5.8 min on 16 vCPUs (Intel Xeon)", "notes_on_the_results": {"notes": ["With 27 k-points on the coarse mesh in place of 8, the bulk and shear moduli are 103 and 63.3 GPa, and single strains' stiffnesses move by up to 2%."]}}, {"method": "HSE06+D3", "program": "our DFT code", "structure_from": "HSE06+D3", "calculation": "small strains in HSE06", "notes": ["Our DFT code strained the relaxed crystal in HSE06+D3. Its stresses are corrected for a coarse k-mesh by runs of r²SCAN+rVV10."], "caution": "Some of these results are doubtful; see the notes after them.", "values": {"bulk modulus": 116, "isotropic shear modulus": 67.6, "isotropic Young's modulus": 170, "isotropic Poisson's ratio": 0.257, "elastic constant C₁₁": 229, "elastic constant C₁₂": 60.2, "elastic constant C₁₃": 60.2, "elastic constant C₃₃": 229, "elastic constant C₄₄": 58.3, "elastic constant C₆₆": 58.3}, "vCPU_hours": 4.6, "longest_run": "Our DFT code, HSE06+D3 relaxation in a fixed cell for the elastic constants (16 atoms, 3×3×3 k-mesh, 3 steps): 6.5 min on 16 vCPUs (Intel Xeon)"}, {"method": "HSEsol", "program": "our DFT code", "structure_from": "HSEsol", "calculation": "small strains in a hybrid", "notes": ["Our DFT code strained the relaxed crystal in HSEsol. Its stresses are corrected for a coarse k-mesh by runs of r²SCAN."], "caution": "Some of these results are doubtful; see the notes after them.", "values": {"bulk modulus": 111, "isotropic shear modulus": 66.5, "isotropic Young's modulus": 166, "isotropic Poisson's ratio": 0.25, "elastic constant C₁₁": 220, "elastic constant C₁₂": 56.7, "elastic constant C₁₃": 56.7, "elastic constant C₃₃": 220, "elastic constant C₄₄": 58.1, "elastic constant C₆₆": 58.1}, "vCPU_hours": 5.6, "longest_run": "Our DFT code, HSEsol relaxation in a fixed cell for the elastic constants (16 atoms, 3×3×3 k-mesh, 3 steps): 7.9 min on 16 vCPUs (AMD EPYC)"}, {"method": "PBE0", "program": "our DFT code", "structure_from": "PBE0", "calculation": "small strains in a hybrid", "notes": ["Our DFT code strained the relaxed crystal in PBE0. Its stresses are corrected for a coarse k-mesh by runs of r²SCAN."], "caution": "Some of these results are doubtful; see the notes after them.", "values": {"bulk modulus": 105, "isotropic shear modulus": 67.7, "isotropic Young's modulus": 167, "isotropic Poisson's ratio": 0.233, "elastic constant C₁₁": 213, "elastic constant C₁₂": 50.5, "elastic constant C₁₃": 50.5, "elastic constant C₃₃": 213, "elastic constant C₄₄": 60.1, "elastic constant C₆₆": 60.1}, "vCPU_hours": 2.2, "longest_run": "Our DFT code, r²SCAN relaxation in a fixed cell for the elastic constants (16 atoms, 7×7×7 k-mesh, 5 steps): 2.7 min on 16 vCPUs (Intel Xeon)", "notes_on_the_results": {"notes": ["With 27 k-points on the coarse mesh in place of 8, the bulk and shear moduli are 105 and 65.8 GPa, and single strains' stiffnesses move by up to 4%."]}}, {"method": "r²SCAN0", "program": "our DFT code", "structure_from": "r²SCAN0", "calculation": "small strains in a hybrid", "notes": ["Our DFT code strained the relaxed crystal in r²SCAN0. Its stresses are corrected for a coarse k-mesh by runs of r²SCAN."], "caution": "Some of these results are doubtful; see the notes after them.", "values": {"bulk modulus": 110, "isotropic shear modulus": 70.4, "isotropic Young's modulus": 174, "isotropic Poisson's ratio": 0.235, "elastic constant C₁₁": 223, "elastic constant C₁₂": 53.0, "elastic constant C₁₃": 53.0, "elastic constant C₃₃": 223, "elastic constant C₄₄": 62.1, "elastic constant C₆₆": 62.1}, "vCPU_hours": 3.2, "longest_run": "Our DFT code, r²SCAN relaxation in a fixed cell for the elastic constants (16 atoms, 8×8×8 k-mesh, 5 steps): 4.6 min on 16 vCPUs (Intel Xeon)"}, {"method": "r²SCANh", "program": "our DFT code", "structure_from": "r²SCANh", "calculation": "small strains in a hybrid", "notes": ["Our DFT code strained the relaxed crystal in r²SCANh. Its stresses are corrected for a coarse k-mesh by runs of r²SCAN."], "caution": "Some of these results are doubtful; see the notes after them.", "values": {"bulk modulus": 101, "isotropic shear modulus": 63.9, "isotropic Young's modulus": 158, "isotropic Poisson's ratio": 0.239, "elastic constant C₁₁": 203, "elastic constant C₁₂": 50.0, "elastic constant C₁₃": 50.0, "elastic constant C₃₃": 203, "elastic constant C₄₄": 56.6, "elastic constant C₆₆": 56.6}, "vCPU_hours": 3.7, "longest_run": "Our DFT code, r²SCANh relaxation in a fixed cell for the elastic constants (16 atoms, 2×2×2 k-mesh, 5 steps): 5.7 min on 16 vCPUs (Intel Xeon)", "notes_on_the_results": {"notes": ["With 27 k-points on the coarse mesh in place of 8, the bulk and shear moduli are 102 and 63.8 GPa, and single strains' stiffnesses move by up to 2%."]}}]}, "without_a_value": [{"methods": ["AFQMC on the volume, on r²SCAN in our DFT code"], "why": "Our set-up doesn't run it: As it's set up here, AFQMC walks closed shells at one k-point, so it takes only an insulator without moments, and this crystal isn't one."}, {"methods": ["the RPA on the bulk modulus, on r²SCAN in our DFT code"], "why": "Our set-up doesn't run it: For the cell of this crystal, with 16 atoms in 404 Å³, one of the RPA's runs could outlast the 20 hours on 32 vCPUs that a run is given here. The time also goes by a cell's electrons and its symmetry, and is longer for a metal, a magnet or a narrow gap, which take a finer k-mesh here. That goes by its ground state in r²SCAN, and not by the real crystal."}], "notes_on_the_results": {"notes_on_several_methods": [{"methods": ["B3LYP", "HSE06+D3", "HSEsol", "PBE0", "r²SCAN0", "r²SCANh"], "note": "r²SCAN has next to no gap there, so that correction is rough."}]}}